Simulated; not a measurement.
{"formula": "Sc2PdZn5", "space_group": "Cmcm", "property": "optical response and colour of a metal", "method": {"name": "r²SCAN", "program": "dft", "known_error": "In our tests on 21 metals, its reflectance near 633 nm missed the measured one by 4 percentage points in the median, but by 19 to 28 in copper, TiN and AuAl₂, and in an earlier test by 38 in VN."}, "notes": ["The spectrum is that of independent particles, without local fields or spin–orbit coupling. The free electrons' damping isn't calculated, but taken as 0.1 eV. The transitions between bands are smeared by 0.1 eV, and their lifetimes, which would smooth peaks and dips, are left out.", "A reflectance is a flat surface's at normal incidence, and the colour is that of its mirror reflection in daylight. They and ε are means over polarisations. The film is free-standing and has that mean ε, and the sunlight is AM1.5G. The sphere is far smaller than the wavelength, and a value for a range is a mean over photon energy.", "The lowest plasmon is taken as the first energy at which ε₁ rises through zero with an ε₂ under 2, or under 5 if that zero is sharp. The strongest peak of energy loss can lie far higher. Over 8 eV ε₁ often grazes zero, so the plasmon can be many eV wide, and another zero could have counted. Its energy hasn't been tested against measurement."], "values": {"unscreened_plasma_energy_of_free_electrons_eV": 4.21, "least_unscreened_plasma_energy_over_polarisations_eV": 3.3, "polarisation_of_plasmon_and_onset": "along a", "lowest_plasmon_eV": 12.66, "interband_onset_eV": null, "reflectance_percent": {"450 nm": 50, "550 nm": 58, "633 nm": 62, "650 nm": 64}, "permittivity_at_633_nm": {"ε1": -8.5, "ε2": 15}, "interband_ε2": {"0.5 eV": 93, "0.75 eV": 54, "1 eV": 43, "1.25 eV": 35, "1.5 eV": 25, "2 eV": 15, "3 eV": 13, "5 eV": 7.5}, "plasmonic_quality_−ε1/ε2_at_633_nm": 0.55, "colour_CIELAB": {"L*": 81, "a*": 1, "b*": 7, "C*": 7}, "sunlight_absorbed_by_an_opaque_piece_percent": 34, "daylight_through_a_10_nm_film_percent": 30, "width_of_hyperbolic_range_eV": 0.0, "absorption_of_a_small_sphere_in_water_um2_per_um3": {"400 to 700 nm": 20, "700 to 1350 nm": 4.2}, "mean_interband_ε2_from_800_to_2500_nm": 46}, "structure": {"cell": {"a": 3.491, "b": 16.903, "c": 9.05}, "sites": [["Sc", "4a", 0, 0, 0], ["Sc", "4c", 0, 0.1698, 0.25], ["Pd", "4c", 0, 0.5409, 0.25], ["Zn", "4c", 0, 0.39, 0.25], ["Zn", "8f", 0, 0.2154, 0.6042], ["Zn", "8f", 0, 0.3676, 0.5194]], "relaxed_in": "r²SCAN", "starting_structure": "a calculated one from the Alexandria database"}, "ground_state": {"method": "r²SCAN", "program": "dft", "energy_above_hull_meV_per_atom": 78, "magnetic_order": "none"}, "notes_on_the_results": {"notes": ["The free electrons' plasma energy is 4.21 eV (5.3 along a, 3.3 along b and 3.7 along c). The plasmon is given for light polarised along a, where the crystal conducts best. With the transitions between bands, the lowest plasmon lies at 12.66 eV, where that polarisation's ε₁ rises through zero and ε₂, with the free electrons' part, is 0.72.", "For light polarised along a, the ε₂ of the transitions between bands is already over 1 at 0.3 eV, the lowest energy that is looked at, so no onset is given. A clear window, in which it stays under 1 just above the plasmon, is looked for only where the plasmon lies under 5 eV.", "At 633 nm, by axis, ε is −10 + 16i along a, −3.2 + 15i along b and −12 + 15i along c. Depending on the polarisation, it reflects 65% along a, 54% along b and 68% along c, a contrast of 15 points by the unrounded values.", "The absorption of a small sphere of it in water has no strong, clear peak between 0.5 and 5 eV, but rises to 71 μm² per μm³ by 5 eV. The sphere's plasmon needs ε₁ near −3.5 and a small ε₂.", "From 2.28 eV to 2.92 eV, ε₁ is negative for one polarisation and positive for another, and that is the widest of several such stretches. But to count as hyperbolic it has to be larger in size than ε₂ in both, and no such range is 0.05 eV wide. Within that stretch it comes nearest at 2.80 eV, where ε is −1.9 + 11i along a, 1.5 + 17i along b and −3.4 + 8.3i along c."]}, "run_times": {"this_property": ["r²SCAN single point with independent-particle optics (16 atoms, 240 k-points, 120-point k-mesh for the optics, 213 bands, k·p interpolation between the k-points): 47 s on 16 vCPUs (Intel Xeon)."]}}